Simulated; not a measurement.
{"formula": "In7Sn2", "space_group": "P-31m", "property": "Bader charges", "method": {"name": "r²SCAN, with Bader's analysis of the density", "program": "our DFT code", "known_error": "In our tests on over 100 crystals, our DFT code's and VASP's mean charges of an element differed by 0.01 e in the median, and by about 0.3 e at most, in perchlorates, where our DFT code's match a calculation with all the electrons."}, "notes": ["A Bader charge is not an oxidation state: in a salt it's usually smaller, and in an alloy it also counts how the atoms share the space.", "Our own script averages the atoms' charges, and gives any maximum of the density on a bond between two like atoms of a non-metal or metalloid to those atoms.", "Electrons between the atoms, as in an electride, count as an atom's unless the density has a maximum there.", "The values leave out spin–orbit coupling.", "The remaining notes are on the crystal's structure and ground state.", "r²SCAN puts grey tin, the reference for Sn, about 0.1 eV per atom too far below white tin, the metal (against the real difference in Mehl et al., arXiv:2010.07168). So a metal's formation energy can be about 0.1 eV too high for each Sn atom, as our fit to measured intermetallics also finds, with a wide scatter. That changes its energy above the hull only where elemental Sn is a competing phase."], "structure": {"cell": {"a": 5.811, "c": 8.183}, "sites": [["In", "1a", 0, 0, 0], ["In", "6k", 0.3339, 0, 0.3345], ["Sn", "2c", "1/3", "2/3", 0]], "relaxed_in": "r²SCAN", "starting_structure": "a calculated one from the Alexandria database"}, "values": {"mean_charges_e": {"In": 0.03, "Sn": -0.11}, "mean_basin_volumes_Å3": {"In": 26.1, "Sn": 28.3}}, "ground_state": {"method": "r²SCAN", "program": "our DFT code", "energy_above_hull_meV_per_atom": 69, "magnetic_order": "none"}, "run_times": {"this_property": ["Our DFT code, r²SCAN single point with Bader charges (9 atoms, 384 k-points): 10 s on 4 vCPUs (AMD EPYC)."]}}